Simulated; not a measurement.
{"formula": "Nb2Fe3Pt", "space_group": "P6_3/mmc", "property": "magnetic ground state among collinear orders", "method": {"name": "r²SCAN", "program": "dft", "known_error": "On metals of V to Ni other than oxides and halides in our tests, it told rightly whether a magnet has a net moment or is an antiferromagnet in 82 of 96, made strong magnets' net moments 14% too large on average, and gave moments to 13 of 22 that have no magnetic order. Its competing phases and elements may have used any of our builds. Put on one zero, their energies agreed within 0.13 meV per atom in nine of ten, but about one magnetic run in fifty ended in another state."}, "notes": ["The moments are spins alone, and a site's is that within a sphere whose radius is about 0.4 of its atom's shortest bond.", "The values with spin–orbit coupling rest on a further run, with no atom moved and the spins started along c. All the others leave it out.", "r²SCAN puts the magnetic metals Cr, Fe and Co too low in energy beside many of their compounds, so one that has been made can seem unstable, most of all where that element is among its competing phases.", "Plain r²SCAN's moments in the antiferromagnetic metals that we tested were about right where the measured ones are large, but 1 to 2 μB too high where those are about 2 μB or less. Plain r²SCAN also gives moments, small or large, to many metals that have no magnetic order."], "caution": "Some of these results are doubtful; see the notes after them.", "values": {"magnetic_order": "antiferromagnetic", "kind_of_order_is_decided_in_this_method": true, "net_moment_μB_per_formula_unit": 0.0, "site_moments_μB": {"Nb": [0.13, -0.13], "Fe": [2.74, -2.74]}, "with_spin_orbit": {"sizes_of_spin_moments_μB": {"Fe": 2.73}}, "without_it_on_the_same_k_points": {"sizes_of_spin_moments_μB": {"Fe": 2.73}}, "list_of_orders": [{"order": "the ground state's order (spins opposed in none of the Fe–Fe pairs at 2.37 Å, none at 2.56 Å and all at 4.39 Å)", "energy_meV_per_magnetic_atom": -51}, {"order": "spins opposed in none of the Fe–Fe pairs at 2.37 Å, 2/3 at 2.56 Å and 1/3 at 4.39 Å", "energy_meV_per_magnetic_atom": -41}, {"order": "spins opposed in none of the Fe–Fe pairs at 2.37 Å, none at 2.56 Å and half at 4.39 Å", "energy_meV_per_magnetic_atom": -21}, {"order": "spins opposed in none of the Fe–Fe pairs at 2.37 Å, 2/3 at 2.56 Å and 2/3 at 4.39 Å", "energy_meV_per_magnetic_atom": -15.6}, {"order": "parallel spins", "energy_meV_per_magnetic_atom": 0}]}, "structure": {"cell": {"a": 4.934, "c": 8.23}, "sites": [["Nb", "4f", "1/3", "2/3", 0.0569], ["Fe", "6h", 0.8258, 0.6516, 0.25], ["Pt", "2a", 0, 0, 0]], "relaxed_in": "r²SCAN", "starting_structure": "a calculated one from the Alexandria database"}, "ground_state": {"method": "r²SCAN", "program": "dft", "energy_above_hull_meV_per_atom": 74}, "notes_on_the_results": {"notes": ["By their coarse meshes of k-points, the list's energies can be several meV off.", "Spins are parallel out to 4.27 Å, and opposed in all of the Fe–Fe pairs at 4.38 Å and in none at 4.93 Å. The spins form alternating (001) layers, 4.1 Å apart.", "This is the lowest state found from 14 collinear starts. The list's distances and energies, per Fe, are from rougher runs with fewer k-points, on the structure relaxed from parallel spins. With the two compared states relaxed and with the full k-points, this state lies 55 meV per Fe below parallel spins. The list leaves out further states, from +56 up."]}}